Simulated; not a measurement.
{"film": "amorphous Ga–Zn oxide (Ga:Zn = 2:1)", "defect": "one added H", "method": "Plane-wave PAW DFT in VASP 6.6.1, with the potentials In_d, Ga_d_GW, Zn, O and H, at 450 eV, in a periodic amorphous cell of about 72 metal atoms, made self-consistent at the one k-point (¼, ¼, ¼). Each run begins with a rough one in PBEsol, which in a charged cell gives a BRMIX warning, as it starts from neutral atoms. Every run is a single point at a structure that r²SCAN relaxed in our DFT code, in a cell that a learned potential had quenched. A defect's structure is a minimum from a search about one site. It needn't be the lowest there, nor its charge the stable one. The cell has one defect for about 100 O, and a uniform background cancels any charge. Its O are matched to the perfect film's by the least movement, which also names any vacant site, and a distance from the defect is from the nearest of that site and its H. r²SCAN and LAK are meta-GGAs, and HSE06 is a screened hybrid. A shift is a core electron's binding energy, as XPS sees it, less its element's mean in the perfect cell. An initial-state shift has no hole, and is that of the depth of r²SCAN's 1s level, for the metals too. A shift with the hole comes from the cost in total energy of taking an electron from one atom's O 1s, In 3d, Ga 2p or Zn 2p shell and out of the cell, while the valence electrons relax, without spin, and the atoms and the other core electrons are held. That cost less the 1s level's depth is set against its mean over eight O, or two atoms of that metal, drawn at random from the perfect cell, and the difference is added to the initial-state shift. A defect's cell is aligned with the perfect one on the levels of the half of the atoms that lie furthest from the defect. The atoms described are any hydroxyl's O, the nearest metal to any H on metal and, where electrons are trapped, the nearby metal or pair of metals whose spheres gain most s electrons in r²SCAN. Beside an H, those must also match the metals that hold the electrons in our DFT code. If that leaves no O or no metal, the most changed one is added, which is that within 4 Å whose 1s level the defect moves most, up or down. In, Ga and Zn count as bonded to O within 2.65, 2.35 and 2.5 Å, and to H within 2.45, 2.2 and 2.25, and H to O within 1.3.", "film's_making": "The film is modelled by 8 cubic, periodic and stoichiometric cells of 168 atoms, with no surface and no hydrogen of their own. A learned potential cooled each from a melt, at 10 K/ps from 1,900 to 700 K, at no pressure. r²SCAN relaxed the cells to zero pressure, though a cube keeps a shear stress of about 1 GPa, and aged them: it put a vacancy (neutral, and +2) or a proton at each O, or a hydride beside each metal atom, relaxed, undid that and relaxed again, and kept any form that was over 0.04 eV lower with no O–O or metal–metal bond. A wider search can still find lower ones. A sputtered or ALD film isn't made so, and its structure may differ.", "known_errors": "An initial-state shift can have the wrong sign beside a defect: in our first 450 or so defects, r²SCAN's hole added 0.4 to 1.0 eV at a hydroxyl, and took 0.3 to 1.0 eV from a metal with trapped electrons, 0.2 ± 0.1 from a hydride's metal and 0.1 ± 0.2 from an O beside a vacancy. Beside a charged defect that was alone, with no free carriers, the shifts would be roughly 0.2 eV higher for each positive charge and lower for each negative one, which can be 100% of them, and that isn't added. The few drawn atoms leave the zero of the shifts with a hole unsure by about 0.04 eV, or 8% of a shift of 0.5 eV. In five defects' cells, a cutoff of 600 eV or four k-points moved r²SCAN's shifts by at most 0.01 eV, or 2% of their mean size. Between gases, such shifts were within about 5% of those of PySCF with all electrons, though each metal had only two or three gases. No larger cell was tried, and no second code has repeated a film.", "lab_check": "Against hydroxyls' measured O 1s shifts in eight crystalline hydroxides and oxyhydroxides, r²SCAN's were 14% (0.16 eV) off on average, mostly too small, which passes our bar of 25%. LAK's and HSE06's were 12% off. In amorphous InGaZnO₄, ZnGa₂O₄ and ZnAl₂O₄, seven separations of O 1s from a metal's line, less the same in that metal's own oxide, were 92% (0.23 eV) off in r²SCAN, which misses that bar, though the sources themselves scatter by 0.1 to 0.3 eV. The shifts of metal–metal bonds in GaSe and InSe had the right sign and were 33% too small, but are too few for a test. No shift at a vacancy or a hydride was checked.", "series": "XPS shifts: added H atoms in amorphous Ga–Zn oxide (Ga:Zn = 2:1)", "cell": {"name": "cell 5, site 118, from a search of the whole cell", "atoms_with_no_defect": "Ga48 Zn24 O96", "side_Å": 12.79, "film's_density_g/cm³": 5.08}, "charge": "−1", "hydrogen_is": "a hydroxyl", "atoms_within_4_Å_of_the_defect_or_described_below,_by_their_numbers_in_this_cell,_xyz_in_Å": "H 168: 0.00 0.00 0.00; O 119: 0.71 -0.53 0.46; O 109: -1.16 0.83 -0.95; Ga 36: 1.17 -2.11 -0.48; Zn 71: 0.16 -0.71 2.41; Zn 68: -1.07 -0.77 -2.16; O 118: -0.76 1.88 1.57; Zn 53: 2.37 1.01 -0.15; Ga 1: -0.09 2.22 -1.52; Ga 29: -2.30 1.43 0.56; O 108: 1.19 2.62 -0.30; O 94: 0.75 -1.74 -2.25; O 154: -2.85 -0.27 1.10; O 160: -2.46 -1.88 -1.39; O 102: 0.05 -2.67 2.19; O 162: -0.03 -3.56 -0.43; Zn 54: 0.42 3.49 1.24; O 153: 0.93 1.97 -3.05; O 83: -1.56 -0.22 3.41; O 148: 1.23 0.43 3.55; Zn 65: 3.02 0.68 -2.34; Ga 22: -3.58 -1.50 0.00; O 147: 3.36 1.38 1.45; O 76: 2.87 -2.66 -0.16; Ga 33: -1.63 1.66 3.18", "about_this_form": ["Unlike most, this form came from a search of the whole cell, and its H lies within 3.5 Å of the site.", "Its H is bonded as at charge +1, and metals nearby trap the two further electrons. Except in Ga-rich films with no In, such forms nearly always lie over their site's form at +1 in HSE06, even with the Fermi level at the conduction edge.", "The film doesn't go back once this defect is undone, so its changes include a lasting rearrangement."], "atoms": [{"line": "O 1s of atom 119", "is": "a hydroxyl's O", "neighbours_(and_how_many_O_each_metal_has)": "Ga at 1.89 Å (4 O), Zn at 2.03 Å (4 O), Zn at 2.35 Å (3 O); H at 1.002 Å", "from_the_defect_Å": 1.0, "in_the_perfect_film": "Ga at 1.81 Å (4 O), Zn at 1.92 Å (4 O), Zn at 1.96 Å (4 O)", "moved_from_there_Å": 0.03, "initial-state_shift_in_r²SCAN_eV": 1.08, "of_which_the_change_from_the_perfect_film_eV": 1.4, "shift_with_the_hole_eV": {"r²SCAN": 1.35, "LAK": 1.46, "HSE06": 1.35}}, {"line": "Zn 2p of atom 65", "is": "a metal with a share of the trapped electrons", "neighbours": "O at 1.96 and 2.08 Å; nearest metal Zn at 2.31 Å", "from_the_defect_Å": 3.88, "in_the_perfect_film": "O at 1.88, 1.90, 2.00 and 2.37 Å; nearest metal Ga at 2.69 Å", "moved_from_there_Å": 1.75, "s_electrons_gained_in_r²SCAN": 0.17, "initial-state_shift_in_r²SCAN_eV": 0.47, "of_which_the_change_from_the_perfect_film_eV": -0.09, "shift_with_the_hole_eV": {"r²SCAN": -0.22, "LAK": -0.23, "HSE06": -0.32}}, {"line": "Zn 2p of atom 53", "is": "a metal with a share of the trapped electrons", "neighbours": "O at 1.91, 2.00 and 2.35 Å; nearest metal Zn at 2.31 Å", "from_the_defect_Å": 2.58, "in_the_perfect_film": "O at 1.92, 1.93, 1.99 and 2.24 Å; nearest metal Zn at 2.91 Å", "moved_from_there_Å": 1.34, "s_electrons_gained_in_r²SCAN": 0.12, "initial-state_shift_in_r²SCAN_eV": 0.13, "of_which_the_change_from_the_perfect_film_eV": 0.18, "shift_with_the_hole_eV": {"r²SCAN": -0.61, "LAK": -0.63, "HSE06": -0.72}}], "other_atoms_within_4_Å": {"columns": "the atom (and its neighbours), its distance from the defect in Å, its initial-state shift in r²SCAN, and the change in that from the perfect film, in eV", "rows": ["O 109 (Ga2Zn) 1.71 0.00 0.35", "Ga 36 (4 O) 2.46 0.44 0.49", "Zn 71 (4 O) 2.52 0.21 0.25", "Zn 68 (4 O) 2.53 -0.15 0.07", "O 118 (Ga2Zn, was Ga2Zn2) 2.56 -0.39 -0.25", "Ga 1 (4 O) 2.70 -0.41 -0.02", "Ga 29 (5 O) 2.77 0.18 0.09", "O 108 (GaZn2) 2.90 -0.89 -0.27", "O 94 (Ga2Zn) 2.94 0.25 0.00", "O 154 (Ga3) 3.06 -0.13 -0.14", "O 160 (Ga2Zn) 3.40 0.13 0.10", "O 102 (Ga2Zn) 3.45 -0.03 0.18", "O 162 (Ga3) 3.58 0.48 0.09", "Zn 54 (5 O, was 6 O) 3.72 -0.42 -0.02", "O 153 (Ga2Zn) 3.75 0.03 0.15", "O 83 (Ga3Zn) 3.75 0.29 0.07", "O 148 (Ga2Zn) 3.78 0.04 -0.02", "Ga 22 (5 O, was 4 O) 3.88 -0.06 -0.02", "O 147 (GaZn2) 3.91 -0.42 -0.02", "O 76 (Ga2Zn) 3.92 0.26 0.05", "Ga 33 (4 O) 3.94 -0.18 -0.08"]}, "initial-state_shifts_in_r²SCAN_of_the_cell's_95_O_other_than_a_hydroxyl's": {"mean_change_from_the_perfect_film_of_the_13_within_4_Å_eV": 0.02, "greatest_eV": {"here": 0.92, "at_the_same_sites_in_the_perfect_film": 0.9}, "number_over_+0.8_eV": {"here": 2, "at_the_same_sites_in_the_perfect_film": 1}}, "rough_addition_to_the_shifts_beside_the_defect_if_it_were_alone,_with_no_background_or_free_carriers,_as_a_point_charge_in_the_film's_calculated_static_permittivity_eV": -0.26, "mean_seconds_for_one_hole_on_16_vCPUs,_with_the_last_two_starting_from_r²SCAN's_orbitals": {"the start in PBEsol": 341, "r²SCAN": 370, "LAK": 364, "HSE06": 3080}, "run_times": ["r²SCAN ground state, with core levels and field gradients, in VASP, 2 runs (168 to 169 atoms): 359 to 681 s each on 16 vCPUs (AMD EPYC).", "single points with a core hole in r²SCAN, then LAK, then HSE06, in VASP, 3 runs (169 atoms): 3,299 to 4,940 s each on 16 vCPUs (AMD EPYC, Intel Xeon).", "LAK ground state, with core levels and field gradients, in VASP (169 atoms): 762 s on 16 vCPUs (AMD EPYC).", "HSE06 ground state, with core levels and field gradients, in VASP (169 atoms): 3,345 s on 16 vCPUs (AMD EPYC)."]}